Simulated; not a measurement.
{"material": "amorphous AlBO₃ on 4H-SiC", "family": "amorphous insulators on GaN and silicon carbide", "design": {"channel": "4H-SiC", "host": "Al", "guest": "B", "share": 0.5, "nitrogen": 0}, "what": "one periodic stack of amorphous AlBO₃ and 4H-SiC(0001), with two interfaces", "formula": "Al24B24C120H24O84Si120", "method": "Quenched from the melt with the learned potential PET-MAD, and partly relaxed in r²SCAN with the channel's inner planes held. The barriers use this stack's line-up, HSE06 edges for the channel, and dielectric-dependent PBE0 edges for the vibrating glass. The channel is two mirrored halves, whose backs are capped with hydrogen and face each other across a gap.", "check_against_measurements": {"summary": "Barriers for holes were compared with 18 photoemission values from three groups, mostly of simple oxides on GaN. A change of insulator within one group's values was 0.63 eV off, against 1.03 eV for predicting no change, but among the metal oxides alone it was hardly better than predicting no change. Barriers for electrons failed the same check (1.6 eV off, no better than no change), and oxynitrides, the interface's own dipole and the other properties are unchecked.", "properties": {"barrier for holes": {"bar": "missed, with an error in a change of 0.63 eV, where 0.5 was allowed and predicting no change gives 1.03", "least_change_taken_as_resolved": "0.65 eV"}}, "failed": {"barrier for electrons": "an error in a change of 1.63 eV, against a bar of 0.50 and 1.60 for predicting no change"}}, "known_limit": "Against 12 measured cases on GaN and SiC, ten of this method's conduction edges were within about 0.8 eV, as often high as low. MgO's was about 3 eV too low, and that of an oxide of Al and Ti 1.5 eV too high. So a change in the barrier for electrons between insulators was no better than predicting none.", "caveats": ["By our own rule, a cell is partly crystallised if its cations' strongest Bragg peak is over half a perfect crystal's. Glassy ones have 0.15 to 0.4 of it, and some lie between.", "The hybrid's gaps of these glasses can miss those of real films by about 2 eV either way. Silica's is 9.9 eV against a measured 8.9 (Afanas'ev and Stesmans, 2000), and MgO's barriers on GaN are 2.3 eV for holes and 0.1 for electrons, against a measured 1.2 and 2.8 (Supardan and colleagues, 2019)."], "against_photoemission": "This very pair wasn't compared. In the check's Al₂O₃ on 4H-SiC, the insulator's conduction edge over the channel's valence edge is 0.82 eV below one group's measured value, and the barrier for holes is 0.71 eV above one group's measured value. In the check's Al₂Hf₂O₇ on 4H-SiC, the insulator's conduction edge over the channel's valence edge is 0.24 eV below one group's measured value, and the barrier for holes is 1.01 eV above one group's measured value. This design may miss by another amount.", "quench_ps": 14.1, "partly_crystallised": false, "strongest_bragg_peak_of_the_cations": 0.199, "barriers_ev": {"electrons": 2.084, "holes": 3.269}, "r2scan_gap_at_one_k_point_ev": 3.076, "largest_force_left_ev_angstrom": 0.07, "structure_from_learned_potential": {"lattice_angstrom": [[9.228, 5.328, 0.0], [-9.228, 5.328, 0.0], [0.0, 0.0, 46.459]], "sites_fractional": [["Si", 0.9962, 0.5009, 0.5919], ["Si", 0.1693, 0.8411, 0.5902], ["Si", 0.0007, 0.0031, 0.5915], ["Si", 0.1655, 0.3399, 0.5909], ["Si", 0.336, 0.6728, 0.5902], ["Si", 0.3388, 0.1721, 0.5907], ["Si", 0.494, 0.5015, 0.5887], ["Si", 0.6673, 0.8398, 0.5897], ["Si", 0.5021, 0.0056, 0.5877], ["Si", 0.6668, 0.3426, 0.5901], ["Si", 0.8376, 0.6768, 0.5877], ["Si", 0.8359, 0.1732, 0.5884], ["C", 0.1645, 0.6699, 0.5783], ["C", 0.3344, 0.0042, 0.5763], ["C", 0.1696, 0.1717, 0.5784], ["C", 0.3309, 0.505, 0.5757], ["C", 0.5009, 0.8384, 0.5754], ["C", 0.5007, 0.3369, 0.5757], ["C", 0.6659, 0.6708, 0.5768], ["C", 0.8362, 0.0047, 0.5761], ["C", 0.6675, 0.1747, 0.5761], ["C", 0.8342, 0.5051, 0.5767], ["C", 0.0048, 0.8406, 0.5756], ["C", 0.0003, 0.3398, 0.5761], ["Si", 0.1657, 0.6667, 0.5365], ["Si", 0.333, 0.0005, 0.5355], ["Si", 0.1671, 0.1676, 0.5367], ["Si", 0.3325, 0.5006, 0.5356], ["Si", 0.5002, 0.8339, 0.5353], ["Si", 0.4999, 0.3334, 0.5355], ["Si", 0.6663, 0.6675, 0.5358], ["Si", 0.8342, 0.0007, 0.5358], ["Si", 0.6667, 0.1683, 0.5355], ["Si", 0.8336, 0.5002, 0.5357], ["Si", 0.0012, 0.8349, 0.5354], ["Si", 0.0004, 0.3349, 0.5357], ["C", 0.1667, 0.5, 0.5222], ["C", 0.3333, 0.8333, 0.5222], ["C", 0.1667, 1.0, 0.5222], ["C", 0.3333, 0.3333, 0.5222], ["C", 0.5, 0.6667, 0.5222], ["C", 0.5, 0.1667, 0.5222], ["C", 0.6667, 0.5, 0.5222], ["C", 0.8333, 0.8333, 0.5222], ["C", 0.6667, 1.0, 0.5222], ["C", 0.8333, 0.3333, 0.5222], ["C", 0.0, 0.6667, 0.5222], ["C", 0.0, 0.1667, 0.5222], ["Si", 0.1667, 0.5, 0.4815], ["Si", 0.3333, 0.8333, 0.4815], ["Si", 0.1667, 1.0, 0.4815], ["Si", 0.3333, 0.3333, 0.4815], ["Si", 0.5, 0.6667, 0.4815], ["Si", 0.5, 0.1667, 0.4815], ["Si", 0.6667, 0.5, 0.4815], ["Si", 0.8333, 0.8333, 0.4815], ["Si", 0.6667, 1.0, 0.4815], ["Si", 0.8333, 0.3333, 0.4815], ["Si", 0.0, 0.6667, 0.4815], ["Si", 0.0, 0.1667, 0.4815], ["C", 0.1667, 0.6667, 0.4679], ["C", 0.3333, 0.0, 0.4679], ["C", 0.1667, 0.1667, 0.4679], ["C", 0.3333, 0.5, 0.4679], ["C", 0.5, 0.8333, 0.4679], ["C", 0.5, 0.3333, 0.4679], ["C", 0.6667, 0.6667, 0.4679], ["C", 0.8333, 0.0, 0.4679], ["C", 0.6667, 0.1667, 0.4679], ["C", 0.8333, 0.5, 0.4679], ["C", 0.0, 0.8333, 0.4679], ["C", 0.0, 0.3333, 0.4679], ["Si", 0.1667, 0.6667, 0.4273], ["Si", 0.3333, 0.0, 0.4273], ["Si", 0.1667, 0.1667, 0.4273], ["Si", 0.3333, 0.5, 0.4273], ["Si", 0.5, 0.8333, 0.4273], ["Si", 0.5, 0.3333, 0.4273], ["Si", 0.6667, 0.6667, 0.4273], ["Si", 0.8333, 0.0, 0.4273], ["Si", 0.6667, 0.1667, 0.4273], ["Si", 0.8333, 0.5, 0.4273], ["Si", 0.0, 0.8333, 0.4273], ["Si", 0.0, 0.3333, 0.4273], ["C", 1.0, 0.5, 0.4138], ["C", 0.1667, 0.8333, 0.4138], ["C", 0.0, 0.0, 0.4138], ["C", 0.1667, 0.3333, 0.4138], ["C", 0.3333, 0.6667, 0.4138], ["C", 0.3333, 0.1667, 0.4138], ["C", 0.5, 0.5, 0.4138], ["C", 0.6667, 0.8333, 0.4138], ["C", 0.5, 1.0, 0.4138], ["C", 0.6667, 0.3333, 0.4138], ["C", 0.8333, 0.6667, 0.4138], ["C", 0.8333, 0.1667, 0.4138], ["Si", 1.0, 0.5, 0.3731], ["Si", 0.1667, 0.8333, 0.3731], ["Si", 0.0, 0.0, 0.3731], ["Si", 0.1667, 0.3333, 0.3731], ["Si", 0.3333, 0.6667, 0.3731], ["Si", 0.3333, 0.1667, 0.3731], ["Si", 0.5, 0.5, 0.3731], ["Si", 0.6667, 0.8333, 0.3731], ["Si", 0.5, 1.0, 0.3731], ["Si", 0.6667, 0.3333, 0.3731], ["Si", 0.8333, 0.6667, 0.3731], ["Si", 0.8333, 0.1667, 0.3731], ["C", 0.1667, 0.6667, 0.3595], ["C", 0.3333, 0.0, 0.3595], ["C", 0.1667, 0.1667, 0.3595], ["C", 0.3333, 0.5, 0.3595], ["C", 0.5, 0.8333, 0.3595], ["C", 0.5, 0.3333, 0.3595], ["C", 0.6667, 0.6667, 0.3595], ["C", 0.8333, 0.0, 0.3595], ["C", 0.6667, 0.1667, 0.3595], ["C", 0.8333, 0.5, 0.3595], ["C", 0.0, 0.8333, 0.3595], ["C", 0.0, 0.3333, 0.3595], ["H", 0.1667, 0.6667, 0.3365], ["H", 0.3333, 0.0, 0.3365], ["H", 0.1667, 0.1667, 0.3365], ["H", 0.3333, 0.5, 0.3365], ["H", 0.5, 0.8333, 0.3365], ["H", 0.5, 0.3333, 0.3365], ["H", 0.6667, 0.6667, 0.3365], ["H", 0.8333, 0.0, 0.3365], ["H", 0.6667, 0.1667, 0.3365], ["H", 0.8333, 0.5, 0.3365], ["H", 0.0, 0.8333, 0.3365], ["H", 0.0, 0.3333, 0.3365], ["Si", 0.0049, 0.5043, 0.003], ["Si", 0.1684, 0.8388, 0.0023], ["Si", 0.9998, 0.9983, 0.9995], ["Si", 0.1698, 0.3348, 0.9983], ["Si", 0.3284, 0.6658, 0.0], ["Si", 0.3385, 0.1756, 0.9987], ["Si", 0.5048, 0.505, 0.9992], ["Si", 0.6674, 0.8371, 0.998], ["Si", 0.5007, 0.0024, 0.9993], ["Si", 0.6667, 0.3339, 0.0016], ["Si", 0.8371, 0.6674, 0.9993], ["Si", 0.8336, 0.1682, 0.999], ["C", 0.1683, 0.671, 0.0152], ["C", 0.3361, 0.0067, 0.0129], ["C", 0.168, 0.1675, 0.0124], ["C", 0.335, 0.5022, 0.0126], ["C", 0.4976, 0.8324, 0.0126], ["C", 0.5019, 0.3371, 0.0141], ["C", 0.671, 0.6715, 0.0123], ["C", 0.835, 0.0019, 0.013], ["C", 0.6675, 0.1679, 0.014], ["C", 0.8355, 0.5004, 0.0142], ["C", 0.9999, 0.8339, 0.0141], ["C", 0.0029, 0.335, 0.0126], ["Si", 0.1673, 0.6676, 0.0552], ["Si", 0.3344, 0.002, 0.054], ["Si", 0.1669, 0.1668, 0.0535], ["Si", 0.3339, 0.5004, 0.0536], ["Si", 0.4996, 0.8329, 0.0536], ["Si", 0.4998, 0.3336, 0.0543], ["Si", 0.6675, 0.668, 0.0534], ["Si", 0.8335, 0.0001, 0.0536], ["Si", 0.6667, 0.1665, 0.0542], ["Si", 0.8334, 0.5, 0.0546], ["Si", 0.9993, 0.8334, 0.0544], ["Si", 0.0004, 0.3328, 0.0539], ["C", 0.1667, 0.5, 0.0676], ["C", 0.3333, 0.8333, 0.0676], ["C", 0.1667, 1.0, 0.0676], ["C", 0.3333, 0.3333, 0.0676], ["C", 0.5, 0.6667, 0.0676], ["C", 0.5, 0.1667, 0.0676], ["C", 0.6667, 0.5, 0.0676], ["C", 0.8333, 0.8333, 0.0676], ["C", 0.6667, 1.0, 0.0676], ["C", 0.8333, 0.3333, 0.0676], ["C", 0.0, 0.6667, 0.0676], ["C", 0.0, 0.1667, 0.0676], ["Si", 0.1667, 0.5, 0.1084], ["Si", 0.3333, 0.8333, 0.1084], ["Si", 0.1667, 1.0, 0.1084], ["Si", 0.3333, 0.3333, 0.1084], ["Si", 0.5, 0.6667, 0.1084], ["Si", 0.5, 0.1667, 0.1084], ["Si", 0.6667, 0.5, 0.1084], ["Si", 0.8333, 0.8333, 0.1084], ["Si", 0.6667, 1.0, 0.1084], ["Si", 0.8333, 0.3333, 0.1084], ["Si", 0.0, 0.6667, 0.1084], ["Si", 0.0, 0.1667, 0.1084], ["C", 0.1667, 0.6667, 0.122], ["C", 0.3333, 0.0, 0.122], ["C", 0.1667, 0.1667, 0.122], ["C", 0.3333, 0.5, 0.122], ["C", 0.5, 0.8333, 0.122], ["C", 0.5, 0.3333, 0.122], ["C", 0.6667, 0.6667, 0.122], ["C", 0.8333, 0.0, 0.122], ["C", 0.6667, 0.1667, 0.122], ["C", 0.8333, 0.5, 0.122], ["C", 0.0, 0.8333, 0.122], ["C", 0.0, 0.3333, 0.122], ["Si", 0.1667, 0.6667, 0.1626], ["Si", 0.3333, 0.0, 0.1626], ["Si", 0.1667, 0.1667, 0.1626], ["Si", 0.3333, 0.5, 0.1626], ["Si", 0.5, 0.8333, 0.1626], ["Si", 0.5, 0.3333, 0.1626], ["Si", 0.6667, 0.6667, 0.1626], ["Si", 0.8333, 0.0, 0.1626], ["Si", 0.6667, 0.1667, 0.1626], ["Si", 0.8333, 0.5, 0.1626], ["Si", 0.0, 0.8333, 0.1626], ["Si", 0.0, 0.3333, 0.1626], ["C", 1.0, 0.5, 0.176], ["C", 0.1667, 0.8333, 0.176], ["C", 0.0, 0.0, 0.176], ["C", 0.1667, 0.3333, 0.176], ["C", 0.3333, 0.6667, 0.176], ["C", 0.3333, 0.1667, 0.176], ["C", 0.5, 0.5, 0.176], ["C", 0.6667, 0.8333, 0.176], ["C", 0.5, 1.0, 0.176], ["C", 0.6667, 0.3333, 0.176], ["C", 0.8333, 0.6667, 0.176], ["C", 0.8333, 0.1667, 0.176], ["Si", 1.0, 0.5, 0.2168], ["Si", 0.1667, 0.8333, 0.2168], ["Si", 0.0, 0.0, 0.2168], ["Si", 0.1667, 0.3333, 0.2168], ["Si", 0.3333, 0.6667, 0.2168], ["Si", 0.3333, 0.1667, 0.2168], ["Si", 0.5, 0.5, 0.2168], ["Si", 0.6667, 0.8333, 0.2168], ["Si", 0.5, 1.0, 0.2168], ["Si", 0.6667, 0.3333, 0.2168], ["Si", 0.8333, 0.6667, 0.2168], ["Si", 0.8333, 0.1667, 0.2168], ["C", 0.1667, 0.6667, 0.2304], ["C", 0.3333, 0.0, 0.2304], ["C", 0.1667, 0.1667, 0.2304], ["C", 0.3333, 0.5, 0.2304], ["C", 0.5, 0.8333, 0.2304], ["C", 0.5, 0.3333, 0.2304], ["C", 0.6667, 0.6667, 0.2304], ["C", 0.8333, 0.0, 0.2304], ["C", 0.6667, 0.1667, 0.2304], ["C", 0.8333, 0.5, 0.2304], ["C", 0.0, 0.8333, 0.2304], ["C", 0.0, 0.3333, 0.2304], ["H", 0.1667, 0.6667, 0.2534], ["H", 0.3333, 0.0, 0.2534], ["H", 0.1667, 0.1667, 0.2534], ["H", 0.3333, 0.5, 0.2534], ["H", 0.5, 0.8333, 0.2534], ["H", 0.5, 0.3333, 0.2534], ["H", 0.6667, 0.6667, 0.2534], ["H", 0.8333, 0.0, 0.2534], ["H", 0.6667, 0.1667, 0.2534], ["H", 0.8333, 0.5, 0.2534], ["H", 0.0, 0.8333, 0.2534], ["H", 0.0, 0.3333, 0.2534], ["O", 0.1432, 0.695, 0.9283], ["B", 0.3829, 0.2006, 0.6909], ["Al", 0.4956, 0.3616, 0.6442], ["O", 0.3437, 0.686, 0.6245], ["Al", 0.2559, 0.6008, 0.7462], ["Al", 0.6636, 0.0097, 0.9496], ["O", 0.2106, 0.5199, 0.6723], ["O", 0.3696, 0.7824, 0.7478], ["O", 0.8363, 0.8173, 0.7982], ["Al", 0.8349, 0.4965, 0.9489], ["B", 0.5782, 0.6614, 0.8512], ["O", 0.0836, 0.5314, 0.7314], ["O", 0.6658, 0.857, 0.9635], ["O", 0.8235, 0.1713, 0.6231], ["O", 0.5122, 0.5005, 0.9646], ["O", 0.6707, 0.6612, 0.7605], ["O", 0.3808, 0.3144, 0.6767], ["O", 0.4693, 0.478, 0.6227], ["O", 0.2823, 0.6494, 0.9647], ["B", 0.7581, 0.3996, 0.905], ["Al", 0.2367, 0.714, 0.8913], ["O", 0.1062, 0.108, 0.9217], ["B", 0.9461, 0.4648, 0.7248], ["Al", 0.0161, 0.8512, 0.6465], ["O", 0.355, 0.2073, 0.9629], ["O", 0.6657, 0.0167, 0.6736], ["O", 0.1073, 0.9514, 0.6787], ["B", 0.1331, 0.4875, 0.8008], ["B", 0.9051, 0.1059, 0.8442], ["O", 0.5732, 0.8878, 0.7178], ["B", 0.6667, 0.9035, 0.8326], ["O", 0.0197, 0.5115, 0.7977], ["O", 0.4538, 0.5441, 0.863], ["O", 0.8799, 0.4291, 0.9184], ["Al", 0.1637, 0.3317, 0.7468], ["O", 0.7876, 0.5727, 0.7874], ["B", 0.0522, 0.987, 0.9372], ["O", 0.7154, 0.3106, 0.8807], ["O", 0.8183, 0.1601, 0.9644], ["O", 0.8514, 0.652, 0.9648], ["Al", 0.3016, 0.437, 0.6919], ["O", 0.1478, 0.3461, 0.6251], ["B", 0.6744, 0.2796, 0.731], ["B", 0.9544, 0.6544, 0.6959], ["Al", 0.6203, 0.4772, 0.7648], ["O", 0.9972, 0.9806, 0.626], ["O", 0.0676, 0.9418, 0.8481], ["Al", 0.5281, 0.3734, 0.9438], ["O", 0.3184, 0.4938, 0.7286], ["O", 0.4334, 0.1177, 0.6767], ["O", 0.5575, 0.7663, 0.8369], ["O", 0.2746, 0.1669, 0.8081], ["O", 0.3775, 0.8611, 0.6719], ["O", 0.1151, 0.9973, 0.7305], ["O", 0.0619, 0.8703, 0.9253], ["B", 0.7716, 0.6992, 0.7817], ["B", 0.3313, 0.2525, 0.7855], ["O", 0.7414, 0.1595, 0.774], ["O", 0.889, 0.5114, 0.7037], ["Al", 0.4212, 0.3713, 0.8778], ["O", 0.9811, 0.2359, 0.7566], ["O", 0.6664, 0.3728, 0.6267], ["O", 0.6753, 0.45, 0.9176], ["Al", 0.8912, 0.5416, 0.8141], ["O", 0.0194, 0.5284, 0.9662], ["Al", 0.7324, 0.9272, 0.6965], ["O", 0.7095, 0.6739, 0.8525], ["O", 0.8872, 0.1921, 0.8626], ["O", 0.3935, 0.3424, 0.9156], ["Al", 0.0581, 0.3966, 0.6498], ["B", 0.6738, 0.0221, 0.7856], ["O", 0.19, 0.4802, 0.8257], ["O", 0.6571, 0.0379, 0.9119], ["O", 0.726, 0.7706, 0.6827], ["Al", 0.7315, 0.1512, 0.8798], ["O", 0.1755, 0.3334, 0.9635], ["Al", 0.1639, 0.1384, 0.8372], ["O", 0.8606, 0.6905, 0.6227], ["Al", 0.6777, 0.0182, 0.6372], ["Al", 0.3621, 0.6878, 0.6611], ["O", 0.3717, 0.1723, 0.6262], ["Al", 0.5209, 0.0059, 0.6949], ["B", 0.66, 0.3504, 0.8543], ["O", 0.1378, 0.2706, 0.7072], ["O", 0.0113, 0.7639, 0.7149], ["B", 0.6189, 0.6386, 0.6746], ["O", 0.67, 0.3516, 0.9658], ["O", 0.5097, 0.0129, 0.624], ["O", 0.2448, 0.2885, 0.8622], ["O", 0.6627, 0.8577, 0.6243], ["O", 0.6368, 0.3763, 0.7377], ["O", 0.6037, 0.1492, 0.7197], ["O", 0.0009, 0.9798, 0.9647], ["Al", 0.356, 0.9938, 0.6458], ["O", 0.951, 0.6754, 0.667], ["O", 0.3515, 0.1817, 0.7192], ["B", 0.2295, 0.1277, 0.7354], ["O", 0.9593, 0.2668, 0.6757], ["O", 0.0129, 0.1443, 0.8258], ["O", 0.1739, 0.8426, 0.9673], ["O", 0.8028, 0.9486, 0.8463], ["O", 0.5663, 0.0105, 0.8666], ["O", 0.754, 0.3985, 0.8331], ["B", 0.0792, 0.9083, 0.7066], ["B", 0.1552, 0.6201, 0.9532], ["O", 0.2322, 0.2132, 0.7592], ["O", 0.2075, 0.5451, 0.8852], ["B", 0.5154, 0.8563, 0.7455], ["O", 0.4107, 0.8386, 0.9032], ["O", 0.6018, 0.9031, 0.769], ["O", 0.1721, 0.7982, 0.8681], ["O", 0.1822, 0.869, 0.6269], ["O", 0.4725, 0.6074, 0.6761], ["O", 0.2045, 0.4777, 0.7755], ["O", 0.9055, 0.0586, 0.7045], ["O", 0.6487, 0.5291, 0.6649], ["B", 0.1226, 0.8085, 0.9403], ["Al", 0.2504, 0.4655, 0.8582], ["O", 0.5268, 0.3258, 0.8578], ["B", 0.0821, 0.8157, 0.8515], ["B", 0.5298, 0.9499, 0.8933], ["Al", 0.2411, 0.2555, 0.9395], ["O", 0.4609, 0.3682, 0.7825], ["O", 0.5117, 0.0082, 0.9648], ["B", 0.8604, 0.238, 0.7575], ["B", 0.9957, 0.1953, 0.695], ["Al", 0.8082, 0.5372, 0.6451], ["O", 0.8365, 0.3322, 0.7377], ["Al", 0.8684, 0.8156, 0.8352], ["O", 0.6735, 0.0077, 0.8146], ["O", 0.966, 0.7054, 0.8357], ["O", 0.9728, 0.4855, 0.6284]]}, "structure_after_r2scan": {"lattice_angstrom": [[9.228, 5.328, 0.0], [-9.228, 5.328, 0.0], [0.0, 0.0, 46.459]], "sites_fractional": [["Si", 0.9945, 0.4946, 0.5918], ["Si", 0.1669, 0.8347, 0.5901], ["Si", 0.9989, 0.997, 0.5919], ["Si", 0.1634, 0.3333, 0.5907], ["Si", 0.3339, 0.6666, 0.5903], ["Si", 0.3369, 0.1664, 0.5906], ["Si", 0.4921, 0.4959, 0.589], ["Si", 0.6658, 0.8345, 0.5898], ["Si", 0.5, 0.9997, 0.588], ["Si", 0.6645, 0.3363, 0.5897], ["Si", 0.8356, 0.6709, 0.588], ["Si", 0.8333, 0.167, 0.5889], ["C", 0.1631, 0.6647, 0.5784], ["C", 0.3326, 0.9988, 0.5765], ["C", 0.1676, 0.1661, 0.5784], ["C", 0.3293, 0.4998, 0.5759], ["C", 0.499, 0.8332, 0.5756], ["C", 0.4989, 0.3322, 0.5756], ["C", 0.6645, 0.6658, 0.5771], ["C", 0.835, 0.0001, 0.5764], ["C", 0.6655, 0.1692, 0.5763], ["C", 0.8327, 0.5002, 0.5768], ["C", 0.0025, 0.835, 0.5758], ["C", 0.998, 0.3338, 0.5762], ["Si", 0.1654, 0.6658, 0.5365], ["Si", 0.3328, 0.9996, 0.5356], ["Si", 0.1668, 0.1665, 0.5367], ["Si", 0.3322, 0.4999, 0.5357], ["Si", 0.4998, 0.833, 0.5355], ["Si", 0.4996, 0.3327, 0.5355], ["Si", 0.666, 0.6667, 0.5359], ["Si", 0.8342, 0.0, 0.536], ["Si", 0.6664, 0.1674, 0.5356], ["Si", 0.8334, 0.4995, 0.5358], ["Si", 0.0009, 0.8341, 0.5355], ["Si", 0.9998, 0.3338, 0.5358], ["C", 0.1667, 0.5, 0.5222], ["C", 0.3333, 0.8333, 0.5222], ["C", 0.1667, 1.0, 0.5222], ["C", 0.3333, 0.3333, 0.5222], ["C", 0.5, 0.6667, 0.5222], ["C", 0.5, 0.1667, 0.5222], ["C", 0.6667, 0.5, 0.5222], ["C", 0.8333, 0.8333, 0.5222], ["C", 0.6667, 1.0, 0.5222], ["C", 0.8333, 0.3333, 0.5222], ["C", 0.0, 0.6667, 0.5222], ["C", 0.0, 0.1667, 0.5222], ["Si", 0.1667, 0.5, 0.4815], ["Si", 0.3333, 0.8333, 0.4815], ["Si", 0.1667, 1.0, 0.4815], ["Si", 0.3333, 0.3333, 0.4815], ["Si", 0.5, 0.6667, 0.4815], ["Si", 0.5, 0.1667, 0.4815], ["Si", 0.6667, 0.5, 0.4815], ["Si", 0.8333, 0.8333, 0.4815], ["Si", 0.6667, 1.0, 0.4815], ["Si", 0.8333, 0.3333, 0.4815], ["Si", 0.0, 0.6667, 0.4815], ["Si", 0.0, 0.1667, 0.4815], ["C", 0.1667, 0.6667, 0.4679], ["C", 0.3333, 0.0, 0.4679], ["C", 0.1667, 0.1667, 0.4679], ["C", 0.3333, 0.5, 0.4679], ["C", 0.5, 0.8333, 0.4679], ["C", 0.5, 0.3333, 0.4679], ["C", 0.6667, 0.6667, 0.4679], ["C", 0.8333, 0.0, 0.4679], ["C", 0.6667, 0.1667, 0.4679], ["C", 0.8333, 0.5, 0.4679], ["C", 0.0, 0.8333, 0.4679], ["C", 0.0, 0.3333, 0.4679], ["Si", 0.1667, 0.6667, 0.4273], ["Si", 0.3333, 0.0, 0.4273], ["Si", 0.1667, 0.1667, 0.4273], ["Si", 0.3333, 0.5, 0.4273], ["Si", 0.5, 0.8333, 0.4273], ["Si", 0.5, 0.3333, 0.4273], ["Si", 0.6667, 0.6667, 0.4273], ["Si", 0.8333, 0.0, 0.4273], ["Si", 0.6667, 0.1667, 0.4273], ["Si", 0.8333, 0.5, 0.4273], ["Si", 0.0, 0.8333, 0.4273], ["Si", 0.0, 0.3333, 0.4273], ["C", 1.0, 0.5, 0.4138], ["C", 0.1667, 0.8333, 0.4138], ["C", 0.0, 0.0, 0.4138], ["C", 0.1667, 0.3333, 0.4138], ["C", 0.3333, 0.6667, 0.4138], ["C", 0.3333, 0.1667, 0.4138], ["C", 0.5, 0.5, 0.4138], ["C", 0.6667, 0.8333, 0.4138], ["C", 0.5, 1.0, 0.4138], ["C", 0.6667, 0.3333, 0.4138], ["C", 0.8333, 0.6667, 0.4138], ["C", 0.8333, 0.1667, 0.4138], ["Si", 1.0, 0.5, 0.3731], ["Si", 0.1667, 0.8333, 0.3731], ["Si", 0.0, 0.0, 0.3731], ["Si", 0.1667, 0.3333, 0.3731], ["Si", 0.3333, 0.6667, 0.3731], ["Si", 0.3333, 0.1667, 0.3731], ["Si", 0.5, 0.5, 0.3731], ["Si", 0.6667, 0.8333, 0.3731], ["Si", 0.5, 1.0, 0.3731], ["Si", 0.6667, 0.3333, 0.3731], ["Si", 0.8333, 0.6667, 0.3731], ["Si", 0.8333, 0.1667, 0.3731], ["C", 0.1667, 0.6667, 0.3595], ["C", 0.3333, 0.0, 0.3595], ["C", 0.1667, 0.1667, 0.3595], ["C", 0.3333, 0.5, 0.3595], ["C", 0.5, 0.8333, 0.3595], ["C", 0.5, 0.3333, 0.3595], ["C", 0.6667, 0.6667, 0.3595], ["C", 0.8333, 0.0, 0.3595], ["C", 0.6667, 0.1667, 0.3595], ["C", 0.8333, 0.5, 0.3595], ["C", 0.0, 0.8333, 0.3595], ["C", 0.0, 0.3333, 0.3595], ["H", 0.1667, 0.6667, 0.3365], ["H", 0.3333, 0.0, 0.3365], ["H", 0.1667, 0.1667, 0.3365], ["H", 0.3333, 0.5, 0.3365], ["H", 0.5, 0.8333, 0.3365], ["H", 0.5, 0.3333, 0.3365], ["H", 0.6667, 0.6667, 0.3365], ["H", 0.8333, 0.0, 0.3365], ["H", 0.6667, 0.1667, 0.3365], ["H", 0.8333, 0.5, 0.3365], ["H", 0.0, 0.8333, 0.3365], ["H", 0.0, 0.3333, 0.3365], ["Si", 0.0038, 0.5015, 0.0031], ["Si", 0.1675, 0.8364, 0.0021], ["Si", 0.9989, 0.9958, 0.9996], ["Si", 0.1686, 0.3321, 0.9984], ["Si", 0.3278, 0.6633, 0.0002], ["Si", 0.337, 0.1726, 0.9993], ["Si", 0.5038, 0.5025, 0.9992], ["Si", 0.6663, 0.8339, 0.9985], ["Si", 0.4992, 0.9999, 0.9996], ["Si", 0.6653, 0.3311, 0.002], ["Si", 0.8361, 0.6647, 0.9991], ["Si", 0.8325, 0.1656, 0.9991], ["C", 0.1672, 0.6691, 0.015], ["C", 0.3348, 0.004, 0.0129], ["C", 0.1666, 0.165, 0.0125], ["C", 0.3342, 0.4999, 0.0125], ["C", 0.4967, 0.8303, 0.0127], ["C", 0.501, 0.3349, 0.0142], ["C", 0.6701, 0.6689, 0.0123], ["C", 0.8345, 0.9998, 0.013], ["C", 0.6665, 0.1657, 0.014], ["C", 0.8346, 0.4981, 0.0141], ["C", 0.9992, 0.8315, 0.0139], ["C", 0.0019, 0.3327, 0.0125], ["Si", 0.1671, 0.6673, 0.055], ["Si", 0.334, 0.0015, 0.054], ["Si", 0.1666, 0.1663, 0.0536], ["Si", 0.3338, 0.5001, 0.0536], ["Si", 0.4992, 0.8323, 0.0537], ["Si", 0.4997, 0.3332, 0.0544], ["Si", 0.6675, 0.6675, 0.0535], ["Si", 0.8335, 0.9998, 0.0537], ["Si", 0.6665, 0.1662, 0.0542], ["Si", 0.8334, 0.4996, 0.0546], ["Si", 0.9991, 0.8328, 0.0543], ["Si", 0.0001, 0.3324, 0.0539], ["C", 0.1667, 0.5, 0.0676], ["C", 0.3333, 0.8333, 0.0676], ["C", 0.1667, 1.0, 0.0676], ["C", 0.3333, 0.3333, 0.0676], ["C", 0.5, 0.6667, 0.0676], ["C", 0.5, 0.1667, 0.0676], ["C", 0.6667, 0.5, 0.0676], ["C", 0.8333, 0.8333, 0.0676], ["C", 0.6667, 1.0, 0.0676], ["C", 0.8333, 0.3333, 0.0676], ["C", 0.0, 0.6667, 0.0676], ["C", 0.0, 0.1667, 0.0676], ["Si", 0.1667, 0.5, 0.1084], ["Si", 0.3333, 0.8333, 0.1084], ["Si", 0.1667, 1.0, 0.1084], ["Si", 0.3333, 0.3333, 0.1084], ["Si", 0.5, 0.6667, 0.1084], ["Si", 0.5, 0.1667, 0.1084], ["Si", 0.6667, 0.5, 0.1084], ["Si", 0.8333, 0.8333, 0.1084], ["Si", 0.6667, 1.0, 0.1084], ["Si", 0.8333, 0.3333, 0.1084], ["Si", 0.0, 0.6667, 0.1084], ["Si", 0.0, 0.1667, 0.1084], ["C", 0.1667, 0.6667, 0.122], ["C", 0.3333, 0.0, 0.122], ["C", 0.1667, 0.1667, 0.122], ["C", 0.3333, 0.5, 0.122], ["C", 0.5, 0.8333, 0.122], ["C", 0.5, 0.3333, 0.122], ["C", 0.6667, 0.6667, 0.122], ["C", 0.8333, 0.0, 0.122], ["C", 0.6667, 0.1667, 0.122], ["C", 0.8333, 0.5, 0.122], ["C", 0.0, 0.8333, 0.122], ["C", 0.0, 0.3333, 0.122], ["Si", 0.1667, 0.6667, 0.1626], ["Si", 0.3333, 0.0, 0.1626], ["Si", 0.1667, 0.1667, 0.1626], ["Si", 0.3333, 0.5, 0.1626], ["Si", 0.5, 0.8333, 0.1626], ["Si", 0.5, 0.3333, 0.1626], ["Si", 0.6667, 0.6667, 0.1626], ["Si", 0.8333, 0.0, 0.1626], ["Si", 0.6667, 0.1667, 0.1626], ["Si", 0.8333, 0.5, 0.1626], ["Si", 0.0, 0.8333, 0.1626], ["Si", 0.0, 0.3333, 0.1626], ["C", 1.0, 0.5, 0.176], ["C", 0.1667, 0.8333, 0.176], ["C", 0.0, 0.0, 0.176], ["C", 0.1667, 0.3333, 0.176], ["C", 0.3333, 0.6667, 0.176], ["C", 0.3333, 0.1667, 0.176], ["C", 0.5, 0.5, 0.176], ["C", 0.6667, 0.8333, 0.176], ["C", 0.5, 1.0, 0.176], ["C", 0.6667, 0.3333, 0.176], ["C", 0.8333, 0.6667, 0.176], ["C", 0.8333, 0.1667, 0.176], ["Si", 1.0, 0.5, 0.2168], ["Si", 0.1667, 0.8333, 0.2168], ["Si", 0.0, 0.0, 0.2168], ["Si", 0.1667, 0.3333, 0.2168], ["Si", 0.3333, 0.6667, 0.2168], ["Si", 0.3333, 0.1667, 0.2168], ["Si", 0.5, 0.5, 0.2168], ["Si", 0.6667, 0.8333, 0.2168], ["Si", 0.5, 1.0, 0.2168], ["Si", 0.6667, 0.3333, 0.2168], ["Si", 0.8333, 0.6667, 0.2168], ["Si", 0.8333, 0.1667, 0.2168], ["C", 0.1667, 0.6667, 0.2304], ["C", 0.3333, 0.0, 0.2304], ["C", 0.1667, 0.1667, 0.2304], ["C", 0.3333, 0.5, 0.2304], ["C", 0.5, 0.8333, 0.2304], ["C", 0.5, 0.3333, 0.2304], ["C", 0.6667, 0.6667, 0.2304], ["C", 0.8333, 0.0, 0.2304], ["C", 0.6667, 0.1667, 0.2304], ["C", 0.8333, 0.5, 0.2304], ["C", 0.0, 0.8333, 0.2304], ["C", 0.0, 0.3333, 0.2304], ["H", 0.1667, 0.6667, 0.2534], ["H", 0.3333, 0.0, 0.2534], ["H", 0.1667, 0.1667, 0.2534], ["H", 0.3333, 0.5, 0.2534], ["H", 0.5, 0.8333, 0.2534], ["H", 0.5, 0.3333, 0.2534], ["H", 0.6667, 0.6667, 0.2534], ["H", 0.8333, 0.0, 0.2534], ["H", 0.6667, 0.1667, 0.2534], ["H", 0.8333, 0.5, 0.2534], ["H", 0.0, 0.8333, 0.2534], ["H", 0.0, 0.3333, 0.2534], ["O", 0.1433, 0.6894, 0.9281], ["B", 0.3747, 0.1808, 0.6906], ["Al", 0.4896, 0.3483, 0.6436], ["O", 0.3386, 0.6741, 0.6247], ["Al", 0.2406, 0.5762, 0.7455], ["Al", 0.6608, 0.0028, 0.9508], ["O", 0.2021, 0.4989, 0.6722], ["O", 0.3568, 0.7575, 0.7465], ["O", 0.8285, 0.7946, 0.7994], ["Al", 0.8321, 0.4899, 0.949], ["B", 0.5632, 0.6462, 0.8532], ["O", 0.0675, 0.5042, 0.7311], ["O", 0.6629, 0.8506, 0.9639], ["O", 0.8186, 0.1622, 0.6237], ["O", 0.5116, 0.4964, 0.9647], ["O", 0.6633, 0.6336, 0.762], ["O", 0.3735, 0.2953, 0.6765], ["O", 0.4667, 0.469, 0.6229], ["O", 0.2812, 0.645, 0.9647], ["B", 0.7477, 0.3786, 0.9061], ["Al", 0.23, 0.6965, 0.8908], ["O", 0.1049, 0.1012, 0.9216], ["B", 0.9296, 0.4359, 0.7247], ["Al", 0.01, 0.8366, 0.6466], ["O", 0.3523, 0.2025, 0.9633], ["O", 0.6565, 0.9974, 0.6745], ["O", 0.0968, 0.9286, 0.6796], ["B", 0.1237, 0.4632, 0.8013], ["B", 0.9007, 0.0849, 0.8457], ["O", 0.5698, 0.868, 0.7195], ["B", 0.6398, 0.9012, 0.8405], ["O", 0.0123, 0.4915, 0.8003], ["O", 0.4401, 0.5212, 0.8638], ["O", 0.8733, 0.415, 0.9187], ["Al", 0.1549, 0.3076, 0.7469], ["O", 0.7742, 0.5459, 0.791], ["B", 0.0495, 0.9806, 0.9373], ["O", 0.6978, 0.2761, 0.8836], ["O", 0.8152, 0.1556, 0.9644], ["O", 0.8497, 0.6463, 0.9645], ["Al", 0.2919, 0.415, 0.6918], ["O", 0.1433, 0.3331, 0.625], ["B", 0.6611, 0.2485, 0.733], ["B", 0.9403, 0.6303, 0.6967], ["Al", 0.612, 0.4507, 0.7677], ["O", 0.995, 0.97, 0.6263], ["O", 0.0535, 0.9205, 0.8495], ["Al", 0.5234, 0.3661, 0.9444], ["O", 0.3062, 0.4702, 0.7287], ["O", 0.4224, 0.0954, 0.6769], ["O", 0.5385, 0.7526, 0.8424], ["O", 0.262, 0.137, 0.8086], ["O", 0.369, 0.839, 0.6725], ["O", 0.1117, 0.9746, 0.7312], ["O", 0.0571, 0.8621, 0.9254], ["B", 0.7616, 0.6741, 0.7837], ["B", 0.3212, 0.227, 0.7865], ["O", 0.7308, 0.1242, 0.7735], ["O", 0.8705, 0.4863, 0.7048], ["Al", 0.413, 0.3519, 0.8781], ["O", 0.973, 0.2086, 0.7567], ["O", 0.6627, 0.362, 0.6263], ["O", 0.6686, 0.4355, 0.9174], ["Al", 0.8833, 0.5202, 0.817], ["O", 0.0178, 0.5234, 0.9659], ["Al", 0.7238, 0.9064, 0.697], ["O", 0.6943, 0.6567, 0.8536], ["O", 0.9002, 0.1799, 0.8652], ["O", 0.3893, 0.3329, 0.916], ["Al", 0.0486, 0.3775, 0.6494], ["B", 0.658, 0.9905, 0.7874], ["O", 0.1848, 0.4496, 0.8252], ["O", 0.6528, 0.0175, 0.9124], ["O", 0.7172, 0.7508, 0.6829], ["Al", 0.7459, 0.1388, 0.8824], ["O", 0.1728, 0.3284, 0.9635], ["Al", 0.1534, 0.1147, 0.8377], ["O", 0.8587, 0.6797, 0.6233], ["Al", 0.674, 0.0078, 0.638], ["Al", 0.3531, 0.6666, 0.6611], ["O", 0.37, 0.164, 0.626], ["Al", 0.5092, 0.9795, 0.6958], ["B", 0.6514, 0.3239, 0.8563], ["O", 0.1298, 0.2473, 0.707], ["O", 0.9982, 0.7398, 0.7158], ["B", 0.6103, 0.6187, 0.6748], ["O", 0.6679, 0.3469, 0.9661], ["O", 0.506, 0.002, 0.6245], ["O", 0.2359, 0.265, 0.8628], ["O", 0.6619, 0.8505, 0.6245], ["O", 0.6284, 0.3456, 0.7419], ["O", 0.5839, 0.1203, 0.721], ["O", 0.9984, 0.9757, 0.9646], ["Al", 0.3507, 0.9759, 0.6459], ["O", 0.9428, 0.6541, 0.6679], ["O", 0.3447, 0.1652, 0.7191], ["B", 0.2247, 0.1067, 0.7357], ["O", 0.9526, 0.2474, 0.6757], ["O", 0.0029, 0.1194, 0.8261], ["O", 0.1743, 0.8387, 0.9668], ["O", 0.7926, 0.9339, 0.8482], ["O", 0.5984, 0.9792, 0.8654], ["O", 0.7526, 0.3735, 0.8366], ["B", 0.0697, 0.8846, 0.7074], ["B", 0.1542, 0.6147, 0.9532], ["O", 0.2269, 0.1914, 0.7597], ["O", 0.1944, 0.5254, 0.8848], ["B", 0.5037, 0.8301, 0.7465], ["O", 0.4114, 0.8183, 0.8999], ["O", 0.5789, 0.8685, 0.7716], ["O", 0.166, 0.785, 0.8689], ["O", 0.1779, 0.8575, 0.6272], ["O", 0.464, 0.587, 0.6765], ["O", 0.1896, 0.4544, 0.7752], ["O", 0.8972, 0.038, 0.7043], ["O", 0.6413, 0.5105, 0.6652], ["B", 0.121, 0.8024, 0.9401], ["Al", 0.2384, 0.441, 0.8588], ["O", 0.5195, 0.3034, 0.859], ["B", 0.0683, 0.7953, 0.853], ["B", 0.5392, 0.9216, 0.8927], ["Al", 0.2375, 0.2491, 0.9399], ["O", 0.4502, 0.3447, 0.7849], ["O", 0.5095, 0.0038, 0.9648], ["B", 0.8492, 0.2045, 0.7572], ["B", 0.9882, 0.1741, 0.6948], ["Al", 0.8036, 0.5228, 0.6448], ["O", 0.8236, 0.2988, 0.7372], ["Al", 0.8512, 0.7986, 0.8366], ["O", 0.6554, 0.9884, 0.8163], ["O", 0.9515, 0.6826, 0.8385], ["O", 0.9685, 0.4731, 0.6283]]}, "definitions": "The barrier for holes is the channel's valence edge less the insulator's, and that for electrons is the insulator's conduction edge less the channel's. By our own rule, the glass's valence edge passes over one filled level for every 20 anions, which in oxides usually puts it 0.2 to 0.7 eV under the highest, and with nitrogen can put it further. Its conduction edge passes over up to as many empty levels that are spread over fewer than ten atoms.", "run_times": ["r²SCAN and HSE06 on the channel's crystal (8 atoms): 8 s on 16 vCPUs (Intel Xeon).", "melt, quench and vibrations of the glass with PET-MAD, 6 runs (130 atoms): 977 to 2,703 s each on 4 vCPUs (AMD EPYC, Intel Xeon).", "r²SCAN relaxation of the glass in the DFT code, 6 runs (130 atoms): 220 to 573 s each on 16 vCPUs (AMD EPYC, Intel Xeon).", "levels of the glass in the DFT code, once with HSE06 and twice with dielectric-dependent PBE0, 6 runs (130 atoms): 246 to 554 s each on 16 vCPUs (AMD EPYC, Intel Xeon).", "melt and quench of the insulator on the channel with PET-MAD, 10 runs (300 atoms): 1,374 to 2,639 s each on 16 vCPUs (AMD EPYC, Intel Xeon).", "r²SCAN relaxation of the stack in the DFT code, 10 runs (396 atoms): 157 to 481 s each on 16 vCPUs (AMD EPYC, Intel Xeon)."]}